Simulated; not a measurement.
{"formula": "Ba3Pd3Ge", "space_group": "Cmcm", "property": "relaxed structure and formation energy", "method": {"name": "r²SCAN", "program": "dft", "known_error": "On alloys and other crystals with few anions or none in our tests, it missed measured formation enthalpies by 0.05 eV per atom and volumes by 1.5% on average. Its competing phases and elements may have used any of our builds. Put on one zero, their energies agreed within 0.13 meV per atom in nine of ten, but about one magnetic run in fifty ended in another state."}, "notes": ["A learned potential took the relaxation's first steps, and DFT finished it. No distortion of lower symmetry was looked for, except any that an order of spins or orbitals brings, so the crystal may be unstable against one.", "The hull is built from a list of measured and predicted phases of these elements, in the same method. Most of those were relaxed by a learned potential and then loosely by DFT, which in a few left the potential's cell as it was.", "In our tests the cohesive energies of 22 transition metals missed by 0.4 eV per atom on average, and a compound carries its elements' errors in proportion.", "The states at the Fermi level are averaged over about 0.1 eV.", "A label such as Ba1 counts that element's sites, in the structure's order.", "The formation energy is relative to bcc Ba, fcc Pd (ferromagnetic in r²SCAN, unlike the real metal; the moments lower that metal by about 10 meV per Pd atom) and diamond Ge.", "Our list of phases has no other structure of this formula, so none was compared."], "values": {"formation_energy_eV_per_atom": -0.599, "energy_above_hull_meV_per_atom": 89, "cohesive_energy_eV_per_atom": 3.78, "band_gap_eV": 0.0, "states_at_fermi_level_per_eV_per_atom": 0.68, "unenhanced_sommerfeld_coefficient_mJ_per_K2_per_mol_of_atoms": 1.59, "density_g_per_cm3": 6.92, "volume_Å3_per_atom": 27.55, "magnetic_order": "none", "dimensions_of_bonding": 3, "is_polar": false, "nearest_neighbours_Å": {"Pd–Ge": 2.62, "Pd–Pd": 2.81, "Ba–Pd": 3.14}, "neighbours": {"Ba1": "7 Pd (2 at 3.14, 4 at 3.45 and 1 at 3.59 Å), 2 Ge at 3.75 Å and 6 Ba (2 at 3.95 and 4 at 4.03 Å)", "Ba2": "6 Pd (2 at 3.30, 3 at 3.34 and 1 at 3.39 Å), 3 Ge (1 at 3.53 and 2 at 3.77 Å) and 5 Ba (2 at 3.83, 1 at 3.95 and 2 at 4.03 Å)", "Pd1": "2 Pd at 2.90 Å and 7 Ba (2 at 3.14, 4 at 3.30 and 1 at 3.59 Å)", "Pd2": "2 Ge at 2.62 Å, 2 Pd at 2.81 and 2.90 Å and 6 Ba (3 at 3.34, 1 at 3.39 and 2 at 3.45 Å)", "Ge": "4 Pd at 2.62 Å and 8 Ba (2 at 3.53, 2 at 3.75 and 4 at 3.77 Å) [icosahedron]"}, "lowest_mixture_of_other_formulas": [{"formula": "BaPd", "space_group": "P6_3/mmc", "share_of_atoms": 0.571, "formation_energy_eV_per_atom": -0.589, "structure_is_from": "the Materials Project"}, {"formula": "BaPdGe", "space_group": "P2_13", "share_of_atoms": 0.429, "formation_energy_eV_per_atom": -0.822, "structure_is_by_analogy": true}], "energy_above_that_mixture_meV_per_atom": 89}, "structure": {"cell": {"a": 4.422, "b": 11.634, "c": 14.997}, "sites": [["Ba", "4c", 0, 0.0085, 0.25], ["Ba", "8f", 0, 0.2731, 0.6028], ["Pd", "4c", 0, 0.3174, 0.25], ["Pd", "8f", 0, 0.4409, 0.0816], ["Ge", "4a", 0, 0, 0]], "relaxed_in": "r²SCAN", "before_relaxation": {"source": "a guess, made by putting other elements into a known structure and scaling its cell", "space_group": "Cmcm", "cell": {"a": 4.552, "b": 11.702, "c": 14.954}, "sites": [["Ba", "4c", 0, 0.0023, 0.25], ["Ba", "8f", 0, 0.2793, 0.604], ["Pd", "4c", 0, 0.3103, 0.25], ["Pd", "8f", 0, 0.4332, 0.0872], ["Ge", "4a", 0, 0, 0]]}}, "notes_on_the_results": {"notes": ["No lower state came from starting with parallel or opposed spins."]}, "run_times": {"relaxation_and_ground_state": ["The learned potential PET-MAD, first guess at the structure, which DFT may not use (14 atoms): 16 s on 4 vCPUs (AMD EPYC).", "r²SCAN single point, 2 runs (14 atoms): 14 s (96 k-points, light settings) and 25 s (24 k-points, spin-polarised) on 4 vCPUs (AMD EPYC).", "r²SCAN single point, 9 runs: from 18 s (14 atoms, 96 k-points, spin-polarised, light settings) to 86 s (28 atoms, 48 k-points, spin-polarised, light settings) on 16 vCPUs (Intel Xeon), summing to 5.9 min.", "r²SCAN relaxation (14 atoms, 120 k-points, 6 steps): 28 s on 16 vCPUs (Intel Xeon).", "r²SCAN single point with band energies (14 atoms, 180 k-points, bands at 130 k-points): 25 s on 16 vCPUs (Intel Xeon).", "Together these used 1.9 vCPU-hours."]}}